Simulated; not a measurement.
{"formula": "KNa2IrN2", "space_group": "Pnnm", "property": "effective masses", "method": {"name": "r²SCAN without spin–orbit coupling or phonons, as the bare bands' conductivity masses, averaged over each edge's carriers at 300 K", "program": "The DFT code and BoltzTraP2 26.3.1", "known_error": "We have no test on the edges of a gap that may lie between d levels, whose masses depend strongly on the functional."}, "notes": ["A carrier's mass is the harmonic mean over directions.", "The distance to the next band is the least at one k-point, among the states within 0.1 eV of the edge.", "Spin–orbit coupling on its heavy atoms can change the masses markedly.", "Coordinates of k are in the reciprocal axes of the conventional cell.", "The remaining notes are on the crystal's structure and ground state.", "The gap in r²SCAN is typically 20 to 30% too narrow, by our tests.", "With spin–orbit coupling a gap in r²SCAN is usually too narrow, so it needn't be nearer the real one than the gap without."], "caution": "Some of these results are doubtful; see the notes after them.", "values": {"electron_mass_mₑ": 2.8, "electron_masses_by_direction_mₑ": {"along b": 2.2, "along a": 2.9, "along c": 3.6}, "electron_density_of_states_mass_mₑ": 7.9, "effective_density_of_conduction_states_at_300_K_per_cm3": 5.6e+20, "conduction_bottom_at": "near k = (0.28, 0, 0.37)", "distance_to_the_next_conduction_band_eV": 0.0, "hole_mass_mₑ": 1.7, "hole_masses_by_direction_mₑ": {"along c": 0.6, "along a": 11, "along b": 45}, "hole_density_of_states_mass_mₑ": 6.8, "effective_density_of_valence_states_at_300_K_per_cm3": 4.5e+20, "valence_top_at": "near k = (0.01, 0.02, 0.48)", "distance_to_the_next_valence_band_eV": 0.0}, "structure": {"cell": {"a": 5.56, "b": 9.611, "c": 4.383}, "sites": [["K", "2a", 0, 0, 0], ["Na", "4g", 0.4332, 0.2214, 0], ["Ir", "2c", 0, 0.5, 0], ["N", "4g", 0.2178, 0.6351, 0]], "relaxed_in": "r²SCAN", "starting_structure": "a calculated one from the Alexandria database"}, "ground_state": {"method": "r²SCAN", "program": "dft", "energy_above_hull_meV_per_atom": 14, "magnetic_order": "none"}, "notes_on_the_results": {"notes": ["The valence band comes within 0.02 eV of its top at the zone-boundary point k = (0, 0.5, 0.5) too.", "HSE06 puts a band edge in another valley, so the masses may differ from these."]}, "run_times": {"this_property": ["r²SCAN single point with band energies, 2 runs (12 atoms, 40 k-points): 11 s (bands at 2 k-points) and 22 s (bands at 48 k-points) on 4 vCPUs (Intel Xeon).", "r²SCAN single point with band energies, 5 runs (12 atoms, 40 k-points): from 6 s (bands at 275 k-points) to 15 s (bands at 320 k-points) on 16 vCPUs, summing to 57 s.", "BoltzTraP2, band interpolation and Boltzmann transport (12 atoms, 8 bands, 787 irreducible k-points): 25 s on 4 vCPUs (AMD EPYC).", "Together these used 19 vCPU-minutes."]}}